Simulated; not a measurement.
{"material": "amorphous Al₃O₃N", "defect": "Ti in place of Al", "method": "These results are calculated by density functional theory, in the hybrid HSE06 unless a key names another functional. The film is modelled by 6 periodic cells, with no surface, which were chosen from 12 for a low energy and a wide gap. First the learned potential PET-MAD-S 1.6 quenched them from the melt at about 60 K/ps, with springs to keep hot anions from pairing. r²SCAN then aged each by keeping whichever of over 100 local disturbances lowered it, and r²SCAN+rVV10 relaxed it to zero stress. Plain r²SCAN then relaxed its atoms once more. Each site is a random Al atom of a cell. The film only relaxes about the defect, and isn't melted or annealed with it, so an impurity that was there during growth may be bonded otherwise. Our plane-wave PAW DFT code relaxed each charge at fixed volume and spin, first in r²SCAN (500 eV) from distorted starts and from the neighbouring charges' structures, and then in HSE06 (450 eV) from the best of those, at the k-point (¼, ¼, ¼), with Γ too for the band edges. Spin–orbit coupling and zero-point motion are left out. Charged cells have Kumagai and Oba's correction, and vertical levels that of Gake et al., both in our own code, with the film's dielectric constants from perturbation theory in r²SCAN, at Γ in one to three of its cells.", "known_error": "In our tests, mostly on vacancies, H and main-group guests in oxides and nitrides, a site's thermodynamic level in HSE06 moved by 0.05 eV in VASP at the same structures (root mean square), by 0.2 in a cell four times as large, and by 0.2 with 60% more starts, which moved a mean of six sites by 0.1. Most hardly moved, and a few by 1 eV or more. Those starts moved HSE06's vertical levels by 0.4 eV, and formation energies in both HSE06 and r²SCAN by 0.2, apart from two sites in Si₃N₄. Where we compared them, HSE06's gaps of such cells lay from about 1.5 eV under measured ones (SiO₂ and AlN) to about 1 over (Nb₂O₅), so whether a level near an edge is in a real film's gap isn't settled.", "check_against_measurements": "We found no measured level of an identified defect in an amorphous nitride. In HSE06, eleven vertical levels in amorphous oxides were 0.9 eV from measured absorption, photoemission and detrapping energies (root mean square), which misses our bar of 0.6, though an absorption also has the attraction that these leave out. The error in a change was 1.2 eV, against 2.1 for predicting none. HSE06's thermodynamic levels in two silicate glasses failed against redox potentials in melts: under 80% of pairs were in order, and changes were worse than predicting none. A melt compensates each charge and these cells don't, and the errors follow the defect's charge, by about 1 eV for each unit.", "definitions": "A level is the Fermi level at which two relaxed charges are equal in energy, whatever barrier lies between them. A vertical level keeps the atoms of its first charge, and has no attraction between electron and hole. Each method's edges are its own highest filled and lowest empty levels of the same cell with nothing added. They can be tail states, and they and the film's own traps can lie on the miscoordinated atoms that a fast quench leaves. U is the level at which a charge gains an electron less that at which it loses one. It is given only at sites where every carrier is on or beside the defect, and the spin on the Ti changes in both steps with no bond between anions made or broken, so its mean needn't be the difference of the mean levels. A carrier counts as spread if under about half of it lies in a sphere of 15 atoms' volume. So small a cell can't hold a shallow, hydrogen-like state. A state with no unpaired electron is spin-restricted. Each method has its own state of each charge, which is the lowest that it found, except that one with a spread carrier has to be 0.7 eV lower to count, and one with a carrier trapped elsewhere 0.5 eV. Charges that weren't tried can be lower, as the film itself can trap further carriers. A bond is any contact within 0.45 Å of the covalent radii's sum that no third atom bridges at over 80°. Formation energies have the Fermi level at the method's own valence edge, and exchange atoms with ω-Ti and fcc Al. They leave out what the glass itself gained, where undoing the defect shows a gain. If the Ti held all the change, its formal valence would be the charge plus 3. An atom's spin or share is that in its Voronoi cell.", "charges_tried": ["+1", "0", "−1"], "site": "1 of 6", "place_angstrom": [10.3, 6.59, 0.78], "bonds_of_the_Al_that_was_there_in_r2scan": "O at 1.74, O at 1.76, O at 1.76, N at 1.86 Å", "the_host_cells_atoms_by_number_of_bonds_in_r2scan": {"Al": {"4": 28, "5": 18, "6": 2}, "N": {"4": 16}, "O": {"3": 42, "4": 6}}, "structure_before_relaxing_made_from_the_r2scan_host": {"lattice_angstrom": [[10.774, 0.157, -0.122], [0.156, 10.521, -0.106], [-0.125, -0.107, 10.393]], "positions_angstrom": {"Al1": [5.99, 8.97, 6.45], "Al2": [10.01, 6.45, 3.83], "Al3": [9.03, 1.43, 5.79], "Al4": [8.91, 4.78, 9.29], "Al5": [5.64, 1.36, 5.29], "Al6": [7.68, 0.82, 0.96], "Al7": [2.91, 2.69, 2.61], "Al8": [1.27, 5.14, 8.08], "Al9": [4.89, 2.21, 9.53], "Al10": [9.44, 9.03, 2.05], "Al11": [3.37, 8.53, 4.75], "Al12": [6.07, 7.65, 3.89], "Al13": [5.68, 3.26, 1.41], "Al14": [7.52, 6.14, 5.97], "Al15": [10.36, 1.23, 1.78], "Al16": [0.39, 3.53, 4.42], "Al17": [7.42, 10.26, 3.69], "Al18": [6.94, 5.5, 3.08], "Al19": [7.24, 8.26, 1.04], "Al20": [1.81, 1.63, 10.02], "Al21": [9.11, 9.63, 8.13], "Al22": [4.69, 8.65, 9.72], "Al23": [5.06, 0.33, 1.96], "Al24": [8.85, 3.89, 2.1], "Al25": [1.78, 0.96, 4.71], "Al26": [5.54, 5.31, 9.24], "Al27": [4.84, 6.03, 6.11], "Al28": [10.25, 7.15, 7.22], "Al29": [6.33, 3.28, 6.9], "Al30": [2.38, 6.76, 10.2], "Al31": [2.74, 8.06, 7.6], "Al32": [7.39, 7.44, 8.73], "Al33": [1.24, 9.18, -0.06], "Al34": [1.91, 7.12, 2.56], "Al35": [1.87, 6.08, 5.5], "Al36": [6.49, 0.01, 8.87], "Al37": [3.19, 3.37, 5.77], "Al38": [1.0, 2.23, 6.86], "Al39": [0.38, 3.56, 1.07], "Al40": [0.56, 10.11, 7.22], "Al41": [9.68, 1.63, 9.02], "Al42": [9.36, 4.03, 6.96], "Al43": [2.33, 10.33, 2.22], "Al44": [8.98, 8.81, 5.14], "Al45": [3.57, 0.42, 7.5], "Al46": [3.39, 4.56, 0.68], "Al47": [4.64, 7.42, 1.71], "N48": [1.4, 6.79, 7.15], "N49": [10.15, 3.0, 5.73], "N50": [7.06, 8.84, 4.82], "N51": [2.11, 2.83, 4.29], "N52": [2.14, 3.19, 0.93], "N53": [9.74, 4.83, 0.56], "N54": [3.16, 6.29, 1.48], "N55": [6.66, 8.75, 9.76], "N56": [10.15, 5.36, 7.97], "N57": [4.9, 3.92, 10.24], "N58": [5.91, 1.47, 0.71], "N59": [2.81, 8.33, 9.42], "N60": [6.42, 7.02, 2.15], "N61": [4.21, 7.85, 6.32], "N62": [7.74, 9.84, 1.96], "N63": [6.2, 5.98, 4.72], "O64": [4.31, 3.71, 2.37], "O65": [7.42, 9.76, 7.37], "O66": [1.89, 8.7, 1.81], "O67": [4.75, -0.51, 8.6], "O68": [4.79, 9.22, 1.15], "O69": [10.84, 9.83, 8.81], "O70": [1.8, 3.84, 6.99], "O71": [7.35, 5.7, 9.3], "O72": [8.72, 5.33, 3.31], "O73": [2.31, 5.14, 9.49], "O74": [9.72, 8.23, 3.62], "O75": [10.38, 10.09, 1.11], "O76": [4.94, 2.91, 5.73], "O77": [0.61, 7.18, 10.34], "O78": [9.13, 6.86, 5.64], "O79": [7.71, 4.49, 6.58], "O80": [4.86, 6.79, 9.92], "O81": [5.05, 10.56, 6.09], "O82": [8.79, 0.1, 4.65], "O83": [4.45, 8.07, 3.44], "O84": [2.8, 10.04, 4.12], "O85": [5.85, 0.78, 3.61], "O86": [10.16, 8.96, 6.5], "O87": [1.85, 0.24, 0.53], "O88": [3.33, 1.58, 9.03], "O89": [7.06, 4.02, 2.12], "O90": [2.33, 9.75, 7.17], "O91": [3.51, 1.04, 2.34], "O92": [2.07, 7.37, 4.32], "O93": [0.46, 5.27, 4.8], "O94": [2.72, 1.62, 6.4], "O95": [0.7, 1.71, 8.53], "O96": [9.4, 0.74, 7.43], "O97": [7.26, 1.95, 5.84], "O98": [10.54, 3.45, 2.64], "O99": [5.31, 4.86, 7.5], "O100": [0.86, 0.83, 3.06], "O101": [0.33, 6.33, 2.46], "O102": [8.96, 7.67, 1.02], "O103": [6.68, 7.24, 7.11], "O104": [3.39, 5.18, 5.51], "O105": [10.62, 2.14, 0.23], "O106": [0.5, 0.65, 5.9], "O107": [8.19, 0.52, 9.65], "O108": [8.87, 3.16, 8.53], "O109": [6.04, 1.97, 8.24], "O110": [8.69, 1.96, 1.89], "O111": [9.06, 7.84, 8.43], "Ti112": [10.3, 6.59, 0.78]}}, "gap_in_hse06_ev": 4.67, "gap_in_r2scan_ev": 3.72, "levels": [{"charges": "+1/0", "above_valence_edge_in_hse06_ev": 2.64, "below_conduction_edge_in_hse06_ev": 2.03, "above_valence_edge_in_r2scan_ev": 2.22}, {"charges": "0/−1", "above_valence_edge_in_hse06_ev": 4.51, "below_conduction_edge_in_hse06_ev": 0.16, "above_valence_edge_in_r2scan_ev": 3.63}], "vertical_levels": [{"from_charge": "+1", "to_charge": "0", "above_valence_edge_in_hse06_ev": 4.18, "below_conduction_edge_in_hse06_ev": 0.49}, {"from_charge": "0", "to_charge": "+1", "above_valence_edge_in_hse06_ev": 1.29, "below_conduction_edge_in_hse06_ev": 3.38}, {"from_charge": "−1", "to_charge": "0", "above_valence_edge_in_hse06_ev": 3.05, "below_conduction_edge_in_hse06_ev": 1.61}], "u_by_charge_in_hse06_ev": {"0": 1.87}, "states_in_hse06": [{"charge": "+1", "unpaired_electrons": 0, "lowest_of_the_charges_tried_at_fermi_levels": "below 2.64 eV", "formation_energy_in_r2scan_ev": -0.95, "correction_included_in_hse06_ev": 0.3, "bonds_of_the_added_Ti": "O at 1.78, O at 1.79, O at 1.82, N at 1.94 Å", "unpaired_electrons_tried_in_either_method": [0], "starts": {"HSE06": 1, "r²SCAN": 7}, "largest_force_ev_per_angstrom": 0.012, "relaxed_positions_of_atoms_that_moved_over_0.15_angstrom": {"Al30": [2.72, 6.74, 10.1], "Al33": [1.39, 9.18, -0.13], "O80": [4.72, 6.76, 9.74]}}, {"charge": "0", "unpaired_electrons": 1, "carriers": "on or beside the defect", "lowest_of_the_charges_tried_at_fermi_levels": "above 2.64 eV and below 4.51 eV", "formation_energy_in_r2scan_ev": 1.27, "bonds_of_the_added_Ti": "O at 1.84, O at 1.84, O at 2.04, N at 2.12, O at 2.52 Å", "atoms_with_most_spin": [{"atom": "Ti112", "spin": 0.87}], "unpaired_electrons_tried_in_either_method": [1], "starts": {"HSE06": 1, "r²SCAN": 10}, "largest_force_ev_per_angstrom": 0.017, "relaxed_positions_of_atoms_that_moved_over_0.15_angstrom": {"Al2": [10.1, 6.34, 3.53], "Al3": [9.27, 1.24, 5.66], "Al6": [7.92, 0.74, 1.09], "Al10": [9.33, 9.29, 2.5], "Al15": [10.33, 1.52, 1.92], "Al17": [7.41, 10.52, 3.97], "Al19": [7.24, 8.35, 1.22], "Al23": [5.19, 0.27, 2.0], "Al29": [6.1, 3.55, 7.01], "Al30": [2.69, 6.73, 10.09], "Al33": [1.48, 9.14, -0.21], "Al36": [6.54, -0.14, 9.16], "Al44": [8.99, 8.64, 5.22], "N50": [7.1, 8.92, 4.96], "N55": [6.66, 8.67, 9.91], "N62": [7.47, 9.93, 2.19], "O65": [7.43, 9.69, 7.58], "O66": [1.75, 8.74, 1.72], "O74": [9.77, 8.05, 3.73], "O75": [9.89, 10.47, 1.38], "O77": [0.84, 7.2, 10.15], "O78": [9.03, 6.86, 5.89], "O82": [9.08, -0.14, 4.41], "O85": [5.65, 0.79, 3.69], "O97": [7.42, 1.4, 5.39], "O99": [5.19, 5.02, 7.51], "O101": [0.38, 6.21, 2.23], "O102": [8.98, 7.95, 1.27], "O109": [6.0, 2.21, 8.13], "O110": [8.6, 2.13, 1.96], "O111": [9.12, 7.78, 8.67], "Ti112": [10.17, 6.86, 0.39]}}, {"charge": "−1", "unpaired_electrons": 2, "carriers": "on or beside the defect", "lowest_of_the_charges_tried_at_fermi_levels": "above 4.51 eV", "formation_energy_in_r2scan_ev": 4.9, "correction_included_in_hse06_ev": 0.09, "bonds_of_the_added_Ti": "O at 1.93, O at 1.97, O at 2.15, N at 2.15, O at 2.61, N at 2.67 Å", "atoms_with_most_spin": [{"atom": "Ti112", "spin": 1.39}, {"atom": "Al39", "spin": 0.15, "from_the_added_atom_angstrom": 2.9, "bonds": "N at 1.84, N at 1.85, O at 1.89, O at 1.90 Å"}], "unpaired_electrons_tried_in_either_method": [0, 2], "starts": {"HSE06": 2, "r²SCAN": 13}, "largest_force_ev_per_angstrom": 0.038, "relaxed_positions_of_atoms_that_moved_over_0.15_angstrom": {"Al2": [10.06, 6.39, 3.53], "Al4": [8.73, 4.66, 9.33], "Al6": [7.89, 0.7, 1.03], "Al15": [10.34, 1.47, 1.89], "Al30": [2.7, 6.76, 10.05], "Al33": [1.5, 9.13, -0.25], "Al34": [1.84, 7.09, 2.38], "Al39": [0.31, 3.74, 1.02], "N53": [9.42, 4.63, 0.6], "N59": [2.97, 8.39, 9.29], "N62": [7.59, 9.78, 2.06], "O66": [1.76, 8.72, 1.72], "O73": [2.52, 5.13, 9.38], "O75": [9.99, 10.4, 1.29], "O77": [0.92, 7.25, 10.05], "O78": [9.06, 6.9, 5.83], "O89": [6.95, 3.97, 2.28], "O92": [2.07, 7.32, 4.18], "O101": [0.34, 6.22, 2.24], "O111": [9.11, 7.82, 8.57], "Ti112": [10.26, 6.56, 0.16]}}]}